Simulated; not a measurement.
{"formula": "CaSeO4", "space_group": "Cmcm", "property": "elastic stiffness", "method": {"name": "r²SCAN, from the stresses under strains of about 1% with the atoms relaxed, at 0 K", "program": "dft", "known_error": "In our tests of r²SCAN on semiconductors and insulators without moments, the bulk modulus was typically 6% from the measured one (167 crystals), and the shear modulus 4%, mostly too high (57)."}, "notes": ["The constants are the independent ones, in Voigt's notation, with x along a and y in the plane of a and b.", "The first three moduli are a polycrystal's, as Hill's means of Reuss's and Voigt's bounds, and they give the sound speeds and the Debye temperature. The hydrostatic bulk modulus is a single crystal's, in the limit of zero pressure. The minimum conductivity is Cahill's estimate of what vibrations alone would carry in the same solid fully disordered, at high temperature, and isn't the crystal's.", "An elastically stable crystal can still have unstable vibrations.", "The remaining notes are on the crystal's structure and ground state.", "The gap in r²SCAN is typically 20 to 30% too narrow, by our tests."], "caution": "Some of these results are doubtful; see the notes after them.", "structure": {"cell": {"a": 7.233, "b": 6.424, "c": 7.197}, "sites": [["Ca", "4c", 0, 0.1376, 0.25], ["Se", "4c", 0, 0.6446, 0.25], ["O", "8f", 0, 0.1971, 0.5706], ["O", "8g", 0.1817, 0.491, 0.25]], "relaxed_in": "r²SCAN", "starting_structure": "a calculated one from the Open Quantum Materials Database"}, "values": {"bulk_modulus_GPa": 61.5, "shear_modulus_GPa": 29.2, "young_modulus_GPa": 75.5, "poisson_ratio": 0.3, "elastically_stable": true, "elastic_constants_GPa": {"C11": 122, "C12": 29.9, "C13": 15.6, "C22": 119, "C23": 36.8, "C33": 152, "C44": 39.3, "C55": 8.8, "C66": 25.8}, "density_g_per_cm3": 3.64, "hydrostatic_bulk_modulus_GPa": 61.2, "bulk_modulus_bounds_GPa": [61.2, 61.8], "shear_modulus_bounds_GPa": [22.9, 35.4], "universal_anisotropy_index": 2.7, "bulk_over_shear_modulus": 2.11, "young_moduli_along_x_y_z_GPa": [114, 104, 140], "linear_compressibilities_along_x_y_z_per_TPa": [6.29, 5.41, 4.64], "longitudinal_sound_speed_km_per_s": 5.25, "transverse_sound_speed_km_per_s": 2.83, "mean_sound_speed_km_per_s": 3.16, "debye_temperature_K": 391, "minimum_lattice_thermal_conductivity_W_per_m_K": 1.0}, "measured": ["Measured on CaSeO4 (tetragonal, I41/a): density 3.93 g/cm³."], "ground_state": {"method": "r²SCAN", "program": "dft", "energy_above_hull_meV_per_atom": 0, "magnetic_order": "none"}, "notes_on_the_results": {"notes": ["The crystal is so anisotropic that its polycrystal's shear modulus, and what follows from that, is only a rough guide."]}, "run_times": {"this_property": ["r²SCAN relaxation in a fixed cell for the elastic constants, 6 runs (12 atoms, 108 k-points): from 6 s to 20 s (both of those: 6 steps) on 16 vCPUs, summing to 77 s.", "r²SCAN relaxation in a fixed cell for the elastic constants (12 atoms, 108 k-points, 2 steps): 12 s on 4 vCPUs (Intel Xeon).", "Together these used 21 vCPU-minutes."]}}